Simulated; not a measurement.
{"formula": "SrYCuS3", "space_group": "Cmcm", "property": "band gap", "method": {"name": "HSE06, without phonons or spin–orbit coupling, but for the values that name the coupling", "program": "dft", "known_error": "In our tests on 80 compounds of Cu or Ag, HSE06 missed the measured gap by 0.35 eV on average, and was usually too narrow."}, "notes": ["Coordinates of k are in the reciprocal axes of the conventional cell."], "values": {"band_gap_eV": 2.26, "gap_type": "indirect", "valence_top_at": "Γ", "conduction_bottom_at": "zone-boundary point k = (0, 1, 0)", "least_direct_gap_eV": 2.48, "least_direct_gap_at": "zone-boundary point k = (0, 1, 0)", "band_gap_with_spin_orbit_eV": 2.25}, "structure": {"cell": {"a": 3.935, "b": 13.002, "c": 10.223}, "sites": [["Sr", "4c", 0, 0.2515, 0.25], ["Y", "4a", 0, 0, 0], ["Cu", "4c", 0, 0.5276, 0.25], ["S", "4c", 0, 0.9245, 0.25], ["S", "8f", 0, 0.3638, 0.5701]], "relaxed_in": "r²SCAN", "starting_structure": "a calculated one from the Alexandria database"}, "ground_state": {"method": "r²SCAN", "program": "dft", "energy_above_hull_meV_per_atom": 0, "band_gap_eV": 1.56, "magnetic_order": "none"}, "notes_on_the_results": {"notes": ["The gap with spin–orbit coupling is HSE06's, less the 0.01 eV that the coupling takes from the gap in r²SCAN on this structure."]}, "run_times": {"this_property": ["HSE06 single point (12 atoms, 48 k-points): 12 s on 16 vCPUs (AMD EPYC).", "r²SCAN+SOC single point with band energies (12 atoms, 48 k-points, with a search for the band edges over many further k-points): 16 s on 16 vCPUs (AMD EPYC).", "Together these used 7.5 vCPU-minutes.", "Of these, the runs added for a study of the band edges with spin–orbit coupling (methods run: r²SCAN+SOC) used 4.3 vCPU-minutes.", "A calculation may also rest on runs that weren't added for it."]}}